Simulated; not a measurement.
{"formula": "BaAg2In9", "space_group": "P6/mmm", "property": "Bader charges", "method": {"name": "r²SCAN, with Bader's analysis of the density", "program": "our DFT code", "known_error": "In our tests on over 100 crystals, our DFT code's and VASP's mean charges of an element differed by 0.01 e in the median, and by about 0.3 e at most, in perchlorates, where our DFT code's match a calculation with all the electrons."}, "notes": ["Sites are numbered by element in the order of the structure's list, and are given only where an element's atoms differ by 0.05 e or more.", "A Bader charge is not an oxidation state: in a salt it's usually smaller, and in an alloy it also counts how the atoms share the space.", "Our own script averages the atoms' charges, and gives any maximum of the density on a bond between two like atoms of a non-metal or metalloid to those atoms.", "Electrons between the atoms, as in an electride, count as an atom's unless the density has a maximum there."], "values": {"mean_charges_e": {"Ba": 1.27, "Ag": -0.52, "In": -0.03}, "charges_of_unlike_sites_e": {"In1": 0.1, "In2": -0.09}, "mean_basin_volumes_Å3": {"Ba": 32.8, "Ag": 21.1, "In": 28.0}}, "structure": {"cell": {"a": 9.293, "c": 4.374}, "sites": [["Ba", "1a", 0, 0, 0], ["Ag", "2c", "1/3", "2/3", 0], ["In", "3f", 0.5, 0, 0], ["In", "6m", 0.201, 0.402, 0.5]], "relaxed_in": "r²SCAN", "starting_structure": "a calculated one from the Alexandria database"}, "ground_state": {"method": "r²SCAN", "program": "our DFT code", "energy_above_hull_meV_per_atom": 117, "magnetic_order": "none"}, "notes_on_the_results": {"notes": ["The remaining notes are on the crystal's structure and ground state.", "Another structure of this formula, one from Alexandria in space group I4_1/amd, lies 43 meV per atom below the crystal."]}, "run_times": {"this_property": ["Our DFT code, r²SCAN single point with Bader charges (12 atoms, 297 k-points): 49 s on 4 vCPUs (Intel Xeon)."]}}